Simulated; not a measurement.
{"formula": "ZrSn3", "space_group": "Cmcm", "property": "electric field gradients and quadrupole couplings", "method": {"name": "r²SCAN", "program": "dft", "known_error": "In our tests on 74 crystals, 83 quadrupole couplings of various elements lay typically 10% from the measured ones, and within 25% four times in five, though small ones can be far off."}, "notes": ["The gradients are for atoms at rest. Vzz is the tensor's principal value of largest size. A coupling is the size of eQVzz/h, for the isotope's tabulated quadrupole moment Q (Stone, IAEA, INDC(NDS)-0833, 2021). A site's number counts its element's sites in the structure's order.", "Spin–orbit coupling is left out, which can move the gradients at and beside Sn. In our tests it moved some heavy elements' by next to nothing, and Bi's in Bi₂Se₃ by over half.", "The remaining notes are on the crystal's structure and ground state.", "r²SCAN puts grey tin, the reference for Sn, about 0.1 eV per atom too far below white tin, the metal (against the real difference in Mehl et al., arXiv:2010.07168). So a metal's formation energy can be about 0.1 eV too high for each Sn atom, as our fit to measured intermetallics also finds, with a wide scatter. That changes its energy above the hull only where elemental Sn is a competing phase."], "caution": "Some of these results are doubtful; see the notes after them.", "structure": {"cell": {"a": 4.249, "b": 21.3, "c": 4.291}, "sites": [["Zr", "4c", 0, 0.0787, 0.25], ["Sn", "4c", 0, 0.4521, 0.25], ["Sn", "4c", 0, 0.6824, 0.25], ["Sn", "4c", 0, 0.818, 0.25]], "relaxed_in": "r²SCAN", "starting_structure": "a calculated one from the Alexandria database"}, "values": {"sites": {"Zr": {"Vzz_1e21_V_per_m2": -0.47, "asymmetry": 0.51, "Vzz_axis": "along b", "isotope": "91Zr", "quadrupole_coupling_size_MHz": 1.98, "highest_NQR_line_MHz": 0.569}, "Sn1": {"Vzz_1e21_V_per_m2": 17.6, "asymmetry": 0.39}, "Sn2": {"Vzz_1e21_V_per_m2": 7.91, "asymmetry": 0.36}, "Sn3": {"Vzz_1e21_V_per_m2": 7.39, "asymmetry": 0.14}}}, "ground_state": {"method": "r²SCAN", "program": "dft", "energy_above_hull_meV_per_atom": 91, "magnetic_order": "none"}, "notes_on_the_results": {"notes": ["At Zr, a coarser mesh of k-points changes the gradient by 5%.", "At Sn1, Sn2 and Sn3, a coarser mesh of k-points may change the gradient by up to a quarter, or by 0.04 × 10²¹ V/m² where it is small."]}, "run_times": {"this_property": ["r²SCAN single point with electric field gradients, 2 runs (8 atoms): 8 s (900 k-points) and 14 s (2,160 k-points) on 16 vCPUs (AMD EPYC)."]}}